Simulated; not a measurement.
{"formula": "AgTe3", "space_group": "Im-3m", "property": "phonon-limited electrical resistivity", "method": {"name": "An attempt at harmonic phonons and their coupling to the electrons by linear response in r²SCAN, without spin–orbit coupling, and then at the Boltzmann equation, whose result our own script scales to the converged plasma energy", "program": "dft", "known_error": "In our tests, several metals that have been made had an imaginary phonon in PBEsol, and of the 48 that didn't, three had one in r²SCAN."}, "notes": ["The second relaxation and the linear response have no dispersion forces.", "The remaining notes are on the crystal's structure and ground state.", "The measured crystal that matches it was made under high pressure, and may be only metastable at normal pressure."], "caution": "Some of these results are doubtful; see the notes after them.", "values": {"resistivity_300K_microohm_cm": null}, "structure": {"cell": {"a": 6.074}, "sites": [["Ag", "2a", 0, 0, 0], ["Te", "6b", 0, 0.5, 0.5]], "relaxed_in": "r²SCAN+rVV10", "starting_structure": "a measured one from the Crystallography Open Database"}, "ground_state": {"method": "r²SCAN+rVV10", "program": "dft", "energy_above_hull_meV_per_atom": 11, "magnetic_order": "none"}, "notes_on_the_results": {"notes": ["No value is given. In r²SCAN it has an imaginary harmonic phonon, of 11.2i meV at q = (0.25, 0.25, 0) in the reciprocal axes of the cell that is given. The crystal may distort, or be held by its atoms' own motion, or the functional may be wrong. In that phonon, Te has 100% of the atoms' mean square displacement. Of the mean square motion between Te and its nearest neighbours (Ag and Te), 52% is along the bonds and the rest across them. There were 2 runs, in which the phonons' mesh, the k-points and the Fermi surface's mesh stood for supercells of the following widths. At 16, 32 and 95 Å, some phonons came out imaginary between the calculated wavevectors, and λ was 1.29. At 21, 42 and 116 Å, a calculated phonon was imaginary, at 11.2i meV. The last run that gave numbers is the one at 16, 32 and 95 Å.", "The run's numbers follow all the same. They may be far off.", "The DFT code relaxed the crystal again in r²SCAN, where its volume is 1.9% larger. Linear response gave its harmonic phonons and their coupling to the electrons, on a mesh that stands for a supercell 16 Å wide. The electrons' smearing of 0.4 eV, with which the phonons were calculated, can hide a weak charge-density wave. For the sums over the Fermi surface, the phonons and their coupling were interpolated onto a much denser mesh.", "By the Boltzmann equation, phonons give a perfect crystal 49.2 μΩ cm at 300 K.", "Carriers, in r²SCAN: a plasma energy of 6.69 eV, 0.60 states per eV per atom at the Fermi level, and a root mean square speed of 0.90 × 10⁶ m/s.", "Scattering: λ = 1.29, and λ_tr = 2.06 with each collision counted by how much it turns the current. Half of λ_tr comes from phonons under 7.5 meV. The lifetime, by Drude's formula, is 2.23 fs.", "In μΩ cm, the resistivity is 1207 λ_tr over the square of the plasma energy in eV, times 0.99 for how fully 300 K excites the phonons, and times 0.89 for the rest: the current favours the states that scatter least, and the bands change within kT of the Fermi level. With only the temperature and the phonons' excitation changed, as in Ziman's formula, it rises by 0.339% per K at 300 K, and falls to 11.2 μΩ cm at 77 K, where that formula errs high. Half of the resistivity at 77 K comes from phonons under 7.3 meV.", "The mean free path, weighted by the current, is 2.59 nm. That is so short that a real crystal's resistivity would begin to saturate, below this value. A square wire 8 nm wide along an edge of the cubic cell would have 53.7 μΩ cm, if its walls scatter every electron diffusely. Wires in other directions may differ: in our two tests on cubic metals, they gave up to 7% more in NiAl, and about twice as much in ReO₃.", "By Drude's formula, the resistivity is scaled from the plasma energy on the Fermi surface's mesh to the converged one. The mean free path isn't scaled, and its change with the mesh isn't given. With an eighth of the points on the mesh for the Fermi surface, the resistivity comes out within 1%, and the wire's differs by 1%. The full mesh's density of states is within 3% of the converged one. These numbers are from the run at 16, 32 and 95 Å. The phonons were calculated directly at none of the wavevectors that would double the primitive cell, so an instability there could be missed. The usual correction of the interpolated phonons, from a finer mesh of k-points, couldn't be had, so they are interpolated plainly, which can put λ a fifth or more off.", "The remaining notes are on the crystal's structure and ground state.", "The crystal's relaxation began in space group R3m with 4 atoms in the primitive cell, and ended within 0.03 Å of the higher symmetry of space group Im-3m."]}, "run_times": {"this_property": ["r²SCAN single point (4 atoms, 5×5×5 k-mesh): 4 s on 4 vCPUs (AMD EPYC).", "r²SCAN relaxation, 2 runs (4 atoms): 7 s (7×7×7 k-mesh, 4 steps) and 10 s (13×13×13 k-mesh, 3 steps) on 4 vCPUs (AMD EPYC).", "r²SCAN DFPT electron–phonon coupling with its ground state, Boltzmann resistivity and Eliashberg equations (4 atoms, 6×6×6 k-mesh, 3×3×3 q-mesh, 18×18×18 fine k- and q-mesh): 3.0 min on 16 vCPUs (AMD EPYC).", "r²SCAN DFPT electron–phonon coupling with its ground state, Boltzmann resistivity and Eliashberg equations, stopped early after an imaginary phonon (4 atoms, 8×8×8 k-mesh, 4×4×4 q-mesh): 49 s on 60 vCPUs (Intel Xeon).", "Together these used 99 vCPU-minutes."]}}